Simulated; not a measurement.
{"material": "Cmc2₁ MoP₂(010) on Im-3m Ta(110)", "family": "joints between two conductors", "design": {"substrate": "Ta", "film": "MoP2", "fit": 1}, "method": "One abrupt interface between two stoichiometric slabs in vacuum, at 0 K, with the film strained to the substrate. Indices are on the axes of each space group's standard setting. Each crystal was relaxed beforehand in r²SCAN+rVV10 in VASP. The learned potential PET-MAD ranked its faces and endings, and with D3 chose the arrangement, and but for magnetic metals and some other magnets set the film's thinning and inner displacements and each slab's far face, which DFT holds as they are. r²SCAN+rVV10 in our DFT code (PAW, 480 eV, dipole correction) relaxed up to 6 Å on each side of the interface, and the same atoms of each slab alone, for up to three pairs of endings. The values are those of the pair with the highest work of separation less the cost of its two cuts, which is the potential's less what the bare slabs gain in DFT.", "check_against_measurements": {"summary": "The works were compared with published values for 30 pairs. The 6 pairs of solid elements, whose values rest on estimated surface energies, were 0.27 J/m² off (root mean square), but the 24 of a metal on a carbide, nitride or boride, mostly measured as liquid drops and then raised by 28% (the median by which the solid metals' calculated surface energies exceed their liquids' measured surface tensions), were 1.3 J/m² too high on average, and their differences hardly beat predicting none (1.15 against 1.26 J/m²). The work functions of 41 faces, nearly all of elements, were 0.31 eV off, and 0.11 eV too low on average. Works between other compounds, and the distance, are unchecked. About a fifth of the library was added after this comparison: most of its magnets, ordered alloys and semimetals, every crystal of over 24 atoms, and those with Pr, Nd or a noble gas.", "properties": {"work of separation": {"bar": "missed, with an error in a change of 1.18 J/m², against a bar of 0.45 and 1.44 for predicting no change", "least_change_taken_as_resolved": "1.45 J/m²"}, "contact potential": {"bar": "missed, with an error in a change of 0.41 eV, against a bar of 0.30 and 0.82 for predicting no change", "least_change_taken_as_resolved": "0.45 eV"}}}, "warnings": ["Nothing tests how far the two crystals would react in time, or whether this interface could be grown. Other faces, endings or oxygen contents can give very different values."], "substrate": {"formula": "Ta", "space_group": "Im-3m", "lattice_lengths_A": [3.294, 3.294, 3.294], "face": "(110)", "cells_in_the_ending": 1, "outer_planes_before_relaxing": "Ta, Ta at 2.3 Å", "bare_work_function_eV": 4.95}, "film": {"formula": "MoP2", "space_group": "Cmc2_1", "lattice_lengths_A": [3.156, 11.183, 4.99], "face": "(010)", "cells_in_the_ending": 1, "outer_planes_before_relaxing": "P, MoP at 1.3 Å", "on_the_relaxed_bare_face": "each element's outermost atom lies at a depth of 0.0 Å for P and 1.3 Å for Mo", "note": "The lattice lengths are the unstrained crystal's, and the bare levels the strained film's.", "bare_work_function_eV": 4.98}, "fit": "4 cells of MoP₂(010) on 8 of Ta(110), with [101] along [1-1-1], in 61.4 Å² and 112 atoms; the film is strained by +0.9% and −3.5% in the plane and +0.7% along its normal", "values": {"work_of_separation_J_per_m2": 3.82, "shortest_distance_across_A": 2.41, "contact_potential_eV": 0.03}, "standard_errors": {}, "definitions": {"work_of_separation_J_per_m2": "The energy to part the interface into two relaxed slabs, with the film still strained.", "shortest_distance_across_A": "The shortest distance between an atom of the substrate and one of the film.", "contact_potential_eV": "The film's work function less the substrate's, on the bare faces that join."}, "search": ["the learned potential PET-MAD, with D3's dispersion, relaxed 32 placings, and has a work of separation of 4.17 J/m² for this one", "MoP₂ ends, before relaxing and in one cell of its face, in P, MoP at 1.3 Å"], "other_endings": [], "bonding": "shortest distance across 2.41 Å (P–Ta, the film's atom first); contacts within 1.17 times their covalent radii and 0.7 Å of both atoms' shortest: P–Ta 26.1 per nm² at 2.41–3.20 Å, Mo–Ta 6.5 per nm² at 3.10–3.38 Å", "structure": {"cell_A": [[-5.705, 0.0, 0.0], [0.951, -10.758, 0.0], [0.0, 0.0, 40.32]], "symbols": "Ta Ta Ta Ta Ta Ta Ta Ta Ta Ta Ta Ta Ta Ta Ta Ta Ta Ta Ta Ta Ta Ta Ta Ta Ta Ta Ta Ta Ta Ta Ta Ta Ta Ta Ta Ta Ta Ta Ta Ta P Mo P P Mo P P Mo P P Mo P P Mo P P Mo P P Mo P P Mo P P Mo P P Mo P P Mo P P Mo P P Mo P P Mo P P Mo P P Mo P P Mo P P Mo P P Mo P P Mo P P Mo P P Mo P P Mo P P Mo P", "substrate_atoms": 40, "positions_from_the_learned_potential_A": [[-2.85, -8.07, 6.84], [-1.9, -6.72, 9.04], [-2.85, -8.07, 11.41], [-1.82, -6.72, 13.66], [-2.6, -7.85, 15.92], [-3.8, -5.38, 6.84], [-2.85, -4.04, 9.04], [-3.8, -5.38, 11.41], [-2.85, -4.08, 13.73], [-3.63, -5.3, 16.25], [-4.75, -2.69, 6.84], [-3.8, -1.35, 9.04], [-4.75, -2.69, 11.41], [-3.9, -1.41, 13.76], [-4.88, -2.69, 16.33], [0.0, -8.07, 6.84], [-4.75, -6.72, 9.04], [0.0, -8.07, 11.41], [-4.66, -6.69, 13.77], [0.21, -8.17, 15.98], [-0.95, -5.38, 6.84], [0.0, -4.04, 9.04], [-0.95, -5.38, 11.41], [0.01, -3.99, 13.77], [-0.78, -5.46, 15.97], [-1.9, -2.69, 6.84], [-0.95, -1.35, 9.04], [-1.9, -2.69, 11.41], [-1.04, -1.34, 13.74], [-2.05, -2.71, 15.95], [-2.85, -0.0, 6.84], [-0.95, -9.41, 9.04], [-2.85, -0.0, 11.41], [-0.97, -9.42, 13.72], [-2.3, -10.67, 15.92], [-5.7, -0.0, 6.84], [-3.8, -9.41, 9.04], [-5.71, -0.0, 11.41], [-3.82, -9.43, 13.73], [-0.35, -0.15, 16.19], [-1.44, -7.94, 33.48], [-3.4, -7.31, 32.08], [-0.11, -7.0, 32.03], [-2.12, -8.35, 30.34], [-1.39, -5.97, 30.11], [-5.05, -6.55, 28.87], [-2.18, -6.54, 27.81], [-2.58, -8.66, 26.58], [-0.93, -5.64, 26.32], [-1.29, -9.67, 24.75], [-0.56, -7.31, 24.49], [-0.16, -5.19, 23.26], [-1.38, -7.87, 22.22], [-3.44, -7.31, 20.96], [-0.12, -6.98, 20.75], [-2.17, -8.34, 19.12], [0.21, -8.67, 19.01], [0.51, -6.58, 17.77], [0.23, -10.63, 33.48], [-1.73, -10.0, 32.08], [-4.15, -9.69, 32.03], [-1.41, -0.28, 30.34], [0.28, -8.66, 30.11], [-3.39, -9.24, 28.87], [-0.52, -9.23, 27.81], [-1.87, -0.59, 26.58], [0.73, -8.33, 26.32], [-0.57, -1.6, 24.75], [-4.6, -10.0, 24.49], [-4.2, -7.88, 23.26], [0.31, -10.57, 22.22], [-1.75, -10.01, 20.97], [-4.12, -9.69, 20.74], [-1.29, -0.25, 19.2], [-4.65, -0.59, 18.92], [-3.57, -9.26, 17.64], [-4.76, -2.56, 33.48], [-1.02, -1.93, 32.08], [-3.44, -1.62, 32.03], [0.26, -2.97, 30.34], [-4.72, -0.59, 30.11], [-2.68, -1.17, 28.87], [-5.51, -1.16, 27.81], [-0.21, -3.28, 26.58], [-4.26, -0.26, 26.32], [-4.61, -4.29, 24.75], [-3.89, -1.93, 24.49], [-2.54, -10.57, 23.26], [-4.67, -2.51, 22.21], [-1.0, -1.94, 20.98], [-3.39, -1.62, 20.74], [-5.36, -2.89, 19.11], [-3.04, -3.28, 18.94], [-2.55, -1.21, 17.8], [-3.1, -5.25, 33.48], [-5.06, -4.62, 32.08], [-1.78, -4.31, 32.03], [-3.79, -5.66, 30.34], [-3.05, -3.28, 30.11], [-1.01, -3.86, 28.87], [-3.85, -3.85, 27.81], [-4.25, -5.97, 26.58], [-2.59, -2.95, 26.32], [-2.95, -6.98, 24.75], [-2.22, -4.62, 24.49], [-1.83, -2.5, 23.26], [-3.03, -5.19, 22.21], [-5.07, -4.62, 20.95], [-1.75, -4.31, 20.74], [-3.79, -5.6, 19.09], [-1.47, -5.98, 18.98], [-1.02, -3.91, 17.8]], "relaxed_positions_A": [[-2.85, -8.07, 6.84], [-1.9, -6.72, 9.04], [-2.85, -8.07, 11.41], [-1.82, -6.7, 13.65], [-2.6, -7.83, 15.98], [-3.8, -5.38, 6.84], [-2.85, -4.04, 9.04], [-3.8, -5.38, 11.41], [-2.84, -4.05, 13.69], [-3.62, -5.27, 16.21], [-4.75, -2.69, 6.84], [-3.8, -1.35, 9.04], [-4.75, -2.69, 11.41], [-3.9, -1.39, 13.72], [-4.89, -2.66, 16.3], [0.0, -8.07, 6.84], [-4.75, -6.72, 9.04], [0.0, -8.07, 11.41], [-4.66, -6.69, 13.73], [0.21, -8.16, 15.98], [-0.95, -5.38, 6.84], [0.0, -4.04, 9.04], [-0.95, -5.38, 11.41], [0.01, -3.99, 13.73], [-0.77, -5.45, 15.99], [-1.9, -2.69, 6.84], [-0.95, -1.35, 9.04], [-1.9, -2.69, 11.41], [-1.04, -1.35, 13.7], [-2.06, -2.7, 15.97], [-2.85, -0.0, 6.84], [-0.95, -9.41, 9.04], [-2.85, 0.0, 11.41], [-0.97, -9.41, 13.69], [-2.29, -10.65, 15.94], [-5.7, -0.0, 6.84], [-3.8, -9.41, 9.04], [-5.71, 0.0, 11.41], [-3.82, -9.42, 13.7], [-0.37, -0.14, 16.18], [-1.44, -7.95, 33.56], [-3.4, -7.32, 32.16], [-0.12, -7.01, 32.11], [-2.13, -8.36, 30.41], [-1.39, -5.98, 30.18], [-5.06, -6.56, 28.94], [-2.19, -6.55, 27.88], [-2.59, -8.67, 26.65], [-0.94, -5.65, 26.4], [-1.29, -9.68, 24.82], [-0.57, -7.32, 24.57], [-0.17, -5.2, 23.33], [-1.4, -7.9, 22.28], [-3.45, -7.33, 21.0], [-0.14, -7.01, 20.81], [-2.19, -8.35, 19.12], [0.2, -8.67, 19.04], [0.54, -6.57, 17.79], [0.22, -10.64, 33.56], [-1.74, -10.01, 32.16], [-4.16, -9.7, 32.11], [-1.41, -0.29, 30.41], [0.27, -8.67, 30.18], [-3.4, -9.25, 28.94], [-0.53, -9.24, 27.88], [-1.88, -0.6, 26.65], [0.73, -8.34, 26.4], [-0.58, -1.61, 24.82], [-4.61, -10.01, 24.57], [-4.21, -7.89, 23.33], [0.29, -10.59, 22.28], [-1.76, -10.02, 21.01], [-4.15, -9.7, 20.8], [-1.32, -0.27, 19.24], [-4.68, -0.61, 18.98], [-3.6, -9.29, 17.65], [-4.77, -2.57, 33.56], [-1.03, -1.94, 32.16], [-3.45, -1.63, 32.11], [0.25, -2.98, 30.41], [-4.72, -0.6, 30.18], [-2.68, -1.18, 28.94], [-5.52, -1.17, 27.88], [-0.21, -3.29, 26.65], [-4.26, -0.27, 26.4], [-4.62, -4.3, 24.82], [-3.89, -1.94, 24.57], [-2.55, -10.58, 23.33], [-4.69, -2.53, 22.28], [-1.02, -1.96, 21.03], [-3.42, -1.64, 20.81], [-5.4, -2.92, 19.15], [-3.06, -3.29, 18.99], [-2.58, -1.22, 17.84], [-3.11, -5.26, 33.56], [-5.07, -4.63, 32.16], [-1.78, -4.32, 32.11], [-3.79, -5.67, 30.41], [-3.06, -3.29, 30.18], [-1.02, -3.87, 28.94], [-3.86, -3.86, 27.88], [-4.25, -5.98, 26.65], [-2.6, -2.96, 26.4], [-2.96, -6.99, 24.82], [-2.23, -4.63, 24.57], [-1.83, -2.51, 23.33], [-3.05, -5.21, 22.27], [-5.09, -4.64, 21.01], [-1.78, -4.33, 20.8], [-3.8, -5.62, 19.13], [-1.46, -5.98, 19.02], [-1.03, -3.9, 17.82]], "largest_force_eV_per_A": 0.019}, "run_times": ["structure search with the learned potential PET-MAD and D3 (112 atoms): 126 s on 16 vCPUs (Intel Xeon).", "r²SCAN+rVV10 relaxation of a slab in our DFT code, 3 runs (40 to 112 atoms): 47 to 337 s each on 16 vCPUs (Intel Xeon).", "r²SCAN+rVV10 single point of a slab in our DFT code, 3 runs (40 to 112 atoms): 87 to 394 s each on 16 vCPUs (Intel Xeon)."]}